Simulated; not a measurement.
{"material": "ErSb on O-terminated diamond(111)", "family": "contacts to diamond", "design": {"semiconductor": "diamond", "face": "(111)", "contact": "ErSb", "termination": "O"}, "name": "ErSb on O-terminated diamond(111)", "semiconductor": "diamond", "semiconductor_face": "(111)", "contact": "ErSb", "contact_structure": "rock salt", "contact_space_group": "Fm-3m", "spin": "none, so any magnetic order is left out", "terminating_element": "O", "segregated_element": null, "method": "Periodic cells of alternating semiconductor and contact, each with two interfaces and its own orientation of the contact, which takes the strain. The learned potential PET-MAD chose each cell's endings and arrangement. Our DFT code then relaxed all but the semiconductor's middle in r²SCAN (PAW, 480 eV). That build's own runs of the bulk crystals set its energies and levels against tables of the crystals' lattices, energies of formation and HSE06 band edges. A barrier joins r²SCAN's Fermi level to the bulk's HSE06 band edges through the electrostatic potential in that middle, with spin–orbit coupling in the valence edge. It and the interface energy are means of the cell's two interfaces. The interface energy is against the bulk semiconductor and the strained contact, whose strain energy is the learned potential's, at the chemical potentials given, which are in the middle of any range that is left free, and against the pure element for any added atoms. That with no reservoir has each cell at the potentials that favour it least, of those that the two crystals allow. A relaxation has settled once its forces are under 0.12 eV/Å and the next step promises under 0.03 eV, or once they are under 0.35 eV/Å and two steps have gained under 0.03 eV.", "check_against_measurements": {"summary": "This method failed its comparison with measurements on such contacts. Against published hole barriers of 38 contacts on bare or terminated diamond, it was 0.62 eV off (root mean square), and 0.31 eV too high on average. The difference between two contacts or terminations was 0.66 eV off, which ties with the 0.67 eV of predicting none. Compounds and interface energies are unchecked. That comparison came before terminated faces were made to keep their order, and a rerun of most of those cases was no better. The calculated gap is 5.30 eV, against a measured 5.47 (as quoted by Baumann and Nemanich, Journal of Applied Physics 83, 2072, 1998). So these values are this method's, and aren't known to be a real contact's.", "properties": {}}, "notes": ["with one cell, the barrier is that of the arrangement found, and another search could give a different one", "the interface energy includes the added atoms' binding, against their own gas or crystal, so it can be negative", "the 4f electrons of Er are held in the core, as for a trivalent atom", "every interface is clean and at 0 K; the search lets the outer 3 to 4 Å of each crystal mix, which for a reactive metal can take up most or all of the contact, as that may be only 11 Å thick", "the search is short and can miss the lowest arrangement, and the barriers have no image lowering or band bending", "the k-mesh is shifted to leave out the zone's centre, so states at a band's very edge aren't sampled; a negative barrier means that the Fermi level lies in the band, and its size is rough", "VASP supplied the band edges' small steps from the k-mesh to the true extrema, and the spin–orbit shift", "the learned potential was given Y in place of Er", "each face has one terminating atom for each of its outer atoms, and the search favoured arrangements that keep that layer on it under the contact"], "electron_barrier_eV": 4.25, "hole_barrier_eV": 1.04, "hse06_band_gap_eV": 5.3, "interface_energy_J_per_m2": -4.6, "interface_energy_with_no_reservoir_J_per_m2": -3.96, "values_are": "means over the cells", "cells_without_a_result": 0, "barrier_standard_error_eV": 0.52, "barrier_standard_error_is": "from the 0.52 eV by which such a contact's cells usually scatter", "chemical_potentials_against_the_elements_eV": {"C": 0.0, "Er": -1.32, "Sb": -1.32}, "cells": [{"contact_face": "(111)", "contact_strains_percent": [0.5, 0.5], "area_angstrom2": 32.9, "formula": "C132Er10O12Sb8", "electron_barrier_eV": 4.25, "hole_barrier_eV": 1.04, "interface_energy_J_per_m2": -4.6, "k_mesh": [6, 4, 1], "largest_force_eV_per_angstrom": 0.278, "relaxation_settled": true, "thickest_mixed_layer_angstrom": 0.0, "contact_atoms": 18, "contact_atoms_over_3.6_angstrom_from_the_semiconductors": 14, "structure_from_the_learned_potential": {"lattice_angstrom": [[0.0, 4.361, 0.0], [-7.553, 0.0, 0.0], [-2.523, -1.447, 41.654]], "species": ["Sb", "Sb", "Er", "Er", "O", "O", "O", "O", "O", "O", "C", "C", "C", "C", "C", "C", "C", "C", "C", "C", "C", "C", "C", "C", "C", "C", "C", "C", "C", "C", "C", "C", "C", "C", "C", "C", "C", "C", "C", "C", "C", "C", "C", "C", "C", "C", "C", "C", "C", "C", "C", "C", "C", "C", "C", "C", "C", "C", "C", "C", "C", "C", "C", "C", "C", "C", "C", "C", "C", "C", "C", "C", "C", "C", "C", "C", "C", "C", "C", "C", "C", "C", "C", "C", "C", "C", "C", "C", "C", "C", "C", "C", "C", "C", "C", "C", "C", "C", "C", "C", "C", "C", "C", "C", "C", "C", "C", "C", "C", "C", "C", "C", "C", "C", "C", "C", "C", "C", "C", "C", "C", "C", "C", "C", "C", "C", "C", "C", "C", "C", "C", "C", "C", "C", "C", "C", "C", "C", "C", "C", "C", "C", "O", "O", "O", "O", "O", "O", "Er", "Er", "Sb", "Sb", "Er", "Er", "Sb", "Sb", "Er", "Er", "Sb", "Sb", "Er", "Er"], "cartesian_positions_angstrom": [[-1.264, 3.635, -15.431], [-5.039, 1.453, -15.431], [-6.3, 3.628, -13.311], [-2.52, 1.452, -13.308], [-6.298, 2.124, -11.904], [-4.992, 0.026, -11.905], [-2.516, 4.307, -11.9], [-0.038, 0.026, -11.896], [-1.216, 2.213, -11.899], [-3.813, 2.213, -11.897], [-6.296, 2.17, -10.559], [-5.026, 0.006, -10.561], [-0.008, 0.004, -10.552], [-2.512, 4.35, -10.556], [-1.251, 2.188, -10.556], [-3.78, 2.185, -10.553], [-3.773, 0.725, -10.01], [-5.035, 2.908, -10.01], [-2.517, 2.906, -10.004], [-1.257, 0.731, -10.006], [-6.293, 0.725, -10.007], [-7.552, 2.907, -10.005], [-2.516, 2.909, -8.478], [-3.774, 0.729, -8.485], [-5.034, 2.909, -8.484], [-1.258, 0.724, -8.477], [-6.288, 0.726, -8.48], [0.002, 2.904, -8.478], [0.003, 1.449, -7.959], [-5.03, 1.456, -7.96], [-1.257, 3.631, -7.953], [-6.292, 3.632, -7.963], [-3.774, 3.638, -7.96], [-2.517, 1.454, -7.964], [0.004, 1.447, -6.419], [-5.034, 1.461, -6.422], [-1.258, 3.629, -6.415], [-3.775, 3.636, -6.422], [-6.29, 3.636, -6.427], [-2.512, 1.45, -6.427], [-2.515, 4.361, -5.901], [-3.768, 2.179, -5.908], [0.004, -0.006, -5.9], [-5.034, 4.367, -5.909], [-6.295, 2.183, -5.907], [-1.256, 2.174, -5.902], [-2.52, 0.001, -4.362], [-5.037, -0.006, -4.369], [-3.776, 2.178, -4.368], [-1.258, 2.182, -4.364], [-6.297, 2.181, -4.368], [0.0, 4.367, -4.362], [-3.781, 0.724, -3.85], [-5.035, 2.902, -3.85], [-1.26, 0.728, -3.849], [-2.519, 2.908, -3.849], [-6.291, 0.729, -3.85], [-7.553, 2.912, -3.851], [-3.777, 0.727, -2.313], [-5.036, 2.907, -2.313], [-1.259, 0.727, -2.313], [-2.518, 2.907, -2.313], [-6.294, 0.727, -2.313], [-7.553, 2.907, -2.313], [-2.518, 1.454, -1.799], [-3.777, 3.634, -1.799], [0.0, 1.454, -1.799], [-1.259, 3.634, -1.799], [-5.036, 1.454, -1.799], [-6.294, 3.634, -1.799], [-2.518, 1.454, -0.257], [-3.777, 3.634, -0.257], [0.0, 1.454, -0.257], [-1.259, 3.634, -0.257], [-5.036, 1.454, -0.257], [-6.294, 3.634, -0.257], [-1.259, 2.18, 0.257], [-2.518, 4.361, 0.257], [-6.294, 2.18, 0.257], [0.0, 4.361, 0.257], [-3.777, 2.18, 0.257], [-5.036, 4.361, 0.257], [-1.259, 2.18, 1.799], [-2.518, 4.361, 1.799], [-6.294, 2.18, 1.799], [0.0, 4.361, 1.799], [-3.777, 2.18, 1.799], [-5.036, 4.361, 1.799], [0.0, 2.907, 2.313], [-1.259, 0.727, 2.313], [-5.036, 2.907, 2.313], [-6.294, 0.727, 2.313], [-2.518, 2.907, 2.313], [-3.777, 0.727, 2.313], [-0.002, 2.909, 3.852], [-1.261, 0.726, 3.85], [-5.036, 2.908, 3.849], [-6.293, 0.725, 3.848], [-2.523, 2.907, 3.852], [-3.778, 0.724, 3.847], [-3.78, 3.634, 4.366], [-1.264, 3.632, 4.362], [-6.294, 3.633, 4.362], [0.002, 1.453, 4.358], [-5.036, 1.454, 4.361], [-2.521, 1.452, 4.366], [-1.262, 3.642, 5.899], [-6.299, 3.637, 5.901], [-3.775, 3.632, 5.903], [-7.552, 1.458, 5.896], [-2.513, 1.456, 5.904], [-5.037, 1.451, 5.9], [-2.52, 0.004, 6.419], [-1.255, 2.187, 6.414], [-7.557, 4.366, 6.417], [-3.777, 2.176, 6.418], [-6.294, 2.182, 6.416], [-5.036, -0.002, 6.42], [-2.521, 4.366, 7.954], [-3.772, 2.186, 7.955], [-0.002, 4.363, 7.956], [-5.037, 4.359, 7.957], [-6.297, 2.186, 7.955], [-1.26, 2.181, 7.952], [-6.295, 0.73, 8.473], [-2.514, 2.915, 8.47], [-3.779, 0.731, 8.473], [-5.034, 2.906, 8.474], [-0.003, 2.909, 8.477], [-1.262, 0.727, 8.474], [-6.295, 0.733, 10.001], [-2.518, 2.916, 9.996], [-1.261, 0.724, 10.001], [-3.781, 0.734, 10.003], [-7.551, 2.907, 10.005], [-5.038, 2.915, 10.002], [-0.012, 1.448, 10.545], [-2.515, 1.47, 10.543], [-5.033, 1.455, 10.547], [-1.25, 3.628, 10.548], [-6.298, 3.65, 10.552], [-3.785, 3.634, 10.55], [-0.043, 1.434, 11.891], [-2.506, 1.505, 11.89], [-5.0, 1.435, 11.892], [-1.213, 3.604, 11.894], [-3.819, 3.603, 11.896], [-6.297, 3.691, 11.899], [-2.515, 4.362, 13.301], [-6.299, 2.186, 13.305], [-3.779, 2.188, 15.418], [-0.004, 0.009, 15.422], [-5.037, 0.008, 17.158], [-1.262, 2.189, 17.16], [-6.3, 2.189, 19.024], [-2.524, 0.009, 19.025], [-3.781, 2.188, 20.818], [-0.004, 0.008, 20.817], [-5.042, 0.008, 22.615], [-1.266, 2.189, 22.614], [-2.522, 0.007, 24.477], [-6.299, 2.186, 24.476]]}, "structure_relaxed_in_r2scan": {"lattice_angstrom": [[0.0, 4.361, 0.0], [-7.553, 0.0, 0.0], [-2.508, -1.446, 41.421]], "species": ["Sb", "Sb", "Er", "Er", "O", "O", "O", "O", "O", "O", "C", "C", "C", "C", "C", "C", "C", "C", "C", "C", "C", "C", "C", "C", "C", "C", "C", "C", "C", "C", "C", "C", "C", "C", "C", "C", "C", "C", "C", "C", "C", "C", "C", "C", "C", "C", "C", "C", "C", "C", "C", "C", "C", "C", "C", "C", "C", "C", "C", "C", "C", "C", "C", "C", "C", "C", "C", "C", "C", "C", "C", "C", "C", "C", "C", "C", "C", "C", "C", "C", "C", "C", "C", "C", "C", "C", "C", "C", "C", "C", "C", "C", "C", "C", "C", "C", "C", "C", "C", "C", "C", "C", "C", "C", "C", "C", "C", "C", "C", "C", "C", "C", "C", "C", "C", "C", "C", "C", "C", "C", "C", "C", "C", "C", "C", "C", "C", "C", "C", "C", "C", "C", "C", "C", "C", "C", "C", "C", "C", "C", "C", "C", "O", "O", "O", "O", "O", "O", "Er", "Er", "Sb", "Sb", "Er", "Er", "Sb", "Sb", "Er", "Er", "Sb", "Sb", "Er", "Er"], "cartesian_positions_angstrom": [[-1.26, 3.636, -15.432], [-5.035, 1.455, -15.432], [-6.293, 3.636, -13.338], [-2.515, 1.456, -13.335], [-6.3, 2.144, -11.915], [-5.004, 0.019, -11.915], [-2.518, 4.325, -11.912], [-0.027, 0.023, -11.917], [-1.225, 2.198, -11.912], [-3.802, 2.205, -11.915], [-6.293, 2.171, -10.581], [-5.026, 0.003, -10.582], [-0.004, 0.005, -10.584], [-2.516, 4.348, -10.579], [-1.25, 2.183, -10.58], [-3.779, 2.184, -10.585], [-3.777, 0.728, -10.017], [-5.028, 2.904, -10.016], [-2.516, 2.905, -10.013], [-1.254, 0.724, -10.016], [-6.293, 0.727, -10.014], [-7.555, 2.909, -10.015], [-2.515, 2.901, -8.485], [-3.774, 0.722, -8.487], [-5.034, 2.904, -8.486], [-1.253, 0.728, -8.486], [-6.29, 0.727, -8.486], [0.006, 2.91, -8.485], [0.006, 1.456, -7.963], [-5.032, 1.45, -7.96], [-1.257, 3.633, -7.965], [-6.288, 3.636, -7.965], [-3.773, 3.63, -7.962], [-2.515, 1.448, -7.961], [0.004, 1.455, -6.424], [-5.036, 1.452, -6.42], [-1.258, 3.632, -6.425], [-3.772, 3.628, -6.422], [-6.294, 3.636, -6.426], [-2.513, 1.453, -6.422], [-2.515, 4.36, -5.909], [-3.774, 2.175, -5.91], [-0.001, 0.002, -5.91], [-5.031, 4.357, -5.909], [-6.293, 2.183, -5.908], [-1.255, 2.179, -5.909], [-2.52, -0.0, -4.367], [-5.035, 0.002, -4.367], [-3.778, 2.18, -4.368], [-1.258, 2.178, -4.367], [-6.294, 2.18, -4.366], [0.001, 4.36, -4.368], [-3.776, 0.727, -3.854], [-5.036, 2.909, -3.854], [-1.26, 0.724, -3.856], [-2.517, 2.906, -3.856], [-6.295, 0.727, -3.854], [-7.554, 2.907, -3.854], [-3.777, 0.727, -2.313], [-5.036, 2.907, -2.313], [-1.259, 0.727, -2.313], [-2.518, 2.907, -2.313], [-6.294, 0.727, -2.313], [-7.553, 2.907, -2.313], [-2.518, 1.454, -1.799], [-3.777, 3.634, -1.799], [0.0, 1.454, -1.799], [-1.259, 3.634, -1.799], [-5.036, 1.454, -1.799], [-6.294, 3.634, -1.799], [-2.518, 1.454, -0.257], [-3.777, 3.634, -0.257], [0.0, 1.454, -0.257], [-1.259, 3.634, -0.257], [-5.036, 1.454, -0.257], [-6.294, 3.634, -0.257], [-1.259, 2.18, 0.257], [-2.518, 4.361, 0.257], [-6.294, 2.18, 0.257], [0.0, 4.361, 0.257], [-3.777, 2.18, 0.257], [-5.036, 4.361, 0.257], [-1.259, 2.18, 1.799], [-2.518, 4.361, 1.799], [-6.294, 2.18, 1.799], [0.0, 4.361, 1.799], [-3.777, 2.18, 1.799], [-5.036, 4.361, 1.799], [0.0, 2.907, 2.313], [-1.259, 0.727, 2.313], [-5.036, 2.907, 2.313], [-6.294, 0.727, 2.313], [-2.518, 2.907, 2.313], [-3.777, 0.727, 2.313], [-0.002, 2.905, 3.858], [-1.258, 0.724, 3.855], [-5.038, 2.909, 3.857], [-6.296, 0.726, 3.854], [-2.516, 2.905, 3.857], [-3.775, 0.727, 3.854], [-3.776, 3.634, 4.362], [-1.259, 3.633, 4.371], [-6.297, 3.634, 4.367], [-0.001, 1.451, 4.373], [-5.036, 1.453, 4.364], [-2.517, 1.452, 4.368], [-1.258, 3.632, 5.914], [-6.295, 3.635, 5.909], [-3.78, 3.639, 5.905], [-7.553, 1.45, 5.916], [-2.516, 1.453, 5.912], [-5.033, 1.457, 5.908], [-2.519, -0.002, 6.426], [-1.257, 2.179, 6.426], [-7.553, 4.358, 6.426], [-3.774, 2.186, 6.422], [-6.294, 2.181, 6.424], [-5.038, 0.004, 6.422], [-2.518, 4.363, 7.966], [-3.775, 2.183, 7.965], [0.002, 4.365, 7.965], [-5.036, 4.363, 7.962], [-6.292, 2.182, 7.966], [-1.257, 2.183, 7.965], [-6.293, 0.731, 8.49], [-2.515, 2.911, 8.486], [-3.777, 0.727, 8.491], [-5.036, 2.911, 8.489], [0.003, 2.911, 8.487], [-1.259, 0.728, 8.488], [-6.294, 0.728, 10.019], [-2.518, 2.909, 10.014], [-1.256, 0.728, 10.019], [-3.779, 0.731, 10.021], [-7.554, 2.908, 10.017], [-5.036, 2.907, 10.018], [-0.007, 1.45, 10.582], [-2.516, 1.467, 10.584], [-5.03, 1.451, 10.585], [-1.252, 3.63, 10.584], [-6.295, 3.647, 10.585], [-3.786, 3.63, 10.586], [-0.027, 1.443, 11.915], [-2.506, 1.491, 11.918], [-5.016, 1.436, 11.916], [-1.235, 3.614, 11.917], [-3.804, 3.618, 11.92], [-6.292, 3.672, 11.919], [-2.516, 4.363, 13.342], [-6.298, 2.185, 13.343], [-3.776, 2.186, 15.453], [-0.0, 0.006, 15.455], [-5.031, 0.007, 17.128], [-1.255, 2.188, 17.129], [-6.29, 2.189, 18.978], [-2.514, 0.008, 18.978], [-3.773, 2.19, 20.73], [0.004, 0.009, 20.73], [-5.032, 0.01, 22.479], [-1.256, 2.19, 22.479], [-2.514, 0.01, 24.325], [-6.291, 2.19, 24.324]]}}], "notes_on_the_results": {"notes": ["the search could add or remove atoms at the chemical potentials given, as if from a reservoir, and the interface energy includes what that gained; had the two crystals been their only source, with pure elements left over, the same cells would give −3.96 J/m², or less if those elements reacted in turn", "the bulk lattices, and any relaxation that isn't's, with its printed forces, are from older builds, which hold a lanthanide's 4f shell in the core by other PAW files: pslibrary's, with an added f projector"]}, "run_times": ["structure search with the learned potential PET-MAD (162 atoms): 995 s on 16 vCPUs (AMD EPYC).", "r²SCAN relaxation in our DFT code (162 atoms): 256 s on 16 vCPUs (Intel Xeon).", "r²SCAN single point of a contact's cell in our DFT code (162 atoms): 194 s on 16 vCPUs (Intel Xeon).", "r²SCAN single point of the bulk semiconductor in our DFT code (2 atoms): 3 s on 16 vCPUs (AMD EPYC).", "r²SCAN single points of the bulk references in our DFT code, 5 runs (2 atoms): 3 to 8 s each on 8 vCPUs (AMD EPYC, Intel Xeon)."]}